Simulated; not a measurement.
{"title": "Selective deposition: binding and first reactions of Hhfac [hexafluoroacetylacetone (enol)] on amorphous Al₂O₃ with 7.2 OH per nm²", "notation": "A star marks what is bound to the surface. hfac is hexafluoroacetylacetonato.", "series": [{"series": "Selective deposition: Hhfac [hexafluoroacetylacetone (enol)] on each surface", "what_changes": "the surface"}, {"series": "Selective deposition: each inhibitor on amorphous Al₂O₃ with 7.2 OH per nm²", "what_changes": "the inhibitor"}], "method": {"slab": "The slab was cut from a glass that the learned potential PET-MAD-S 1.6 quenched from the melt, and that r²SCAN+rVV10 relaxed to zero stress. Its lower part is held, and carries three split water molecules. That potential placed the water, and annealed the slab, and r²SCAN+rVV10 then chose among several forms. For this record DFT relaxed all but the 52 held atoms of the slab's 111 (Al₃₆H₁₄O₆₁), in a periodic cell of 10.36 by 10.70 Å at 90° (1.11 nm²) that is 32.5 Å high.", "dft": "Plane-wave PAW DFT, with a cutoff of 570 eV (around which the plane waves fade out), the Γ point alone, Gaussian smearing of 0.01 eV and a dipole correction. Each gas is one molecule in a box, at the same cutoff. Structures were converged on r²SCAN+rVV10's own forces, to 0.03 eV/Å unless a doubt says otherwise, by our optimiser, in which a learned potential only chooses the next point. Each energy is then a single point with a search for lower electronic states, magnetic ones included. The values in HSE06-D3(BJ), optB88-vdW, rev-vdW-DF2 and ωB97M-V are such single points on r²SCAN+rVV10's structures, and not those methods' own minima or saddles.", "search_for_poses": "Poses of the whole molecule were proposed by the learned potential PET-MAD-S 1.6.0 and another learned potential, from 240 starts and by brief heating. DFT relaxed 6 of the lowest. The bound state is the lowest that stayed whole, of those and of the reactions' own starts, and a lower one may exist.", "search_for_reactions": "The sorts of reaction were chosen by rule, from the molecule's groups and the face's sites. Each was searched with the potential PET-MAD (PET-MAD-S 1.6, learned from r²SCAN without spin), with D3(BJ) added, from many docked starts at a few sites of each kind and from the lowest poses, by climbing from half-made bonds and by driving them. A second search with a learned potential proposed further paths. DFT followed the likeliest paths of the likeliest sorts, going by their tops and by how firmly their products are held. A product is its own path's, and a lower one may lie at another site. A saddle has a negative curvature in DFT, and was followed down on both sides. No barrier was searched for between the gas, the bound state and a path's own start, unless its outcome or doubts say so. A lower path, or another reaction altogether, may exist.", "warnings": "The optimiser's points go through the program's interface for dynamics, which can warn of a trajectory's energy whenever the search jumps to an unrelated structure. A real change of electronic state at a given structure shows against its single point, and is then listed as a doubt.", "states": "All of these are r²SCAN+rVV10's, unless a key names another method. An atom's number is its place in the cell, and a bonded neighbour is any atom within about 1.3 times the sum of the covalent radii, which at a saddle can be a mere contact. Energies count from the surface before the step, with any arriving gas far away. An imaginary wavenumber is from DFT's curvature along a direction that the optimiser's model gave, so its size is a lower limit. A slab's gap and edges are those of the whole thin slab at its k-points, surface states and underside included, so they aren't the material's own. Where a molecule has no bound empty level, its LUMO is a state of its box. The dipole is the whole cell's, and is positive where its positive end is on top. Lists of vibrations hold the other atoms still, and so can give a smaller imaginary one. Positions are those of the molecule and the atoms that hold it, with the vacuum along +z."}, "known_errors": ["This method's transition states missed our check against measurements: r²SCAN+rVV10 put 18 of 19, mostly of small molecules on silicon and metals, lower against the gas than experiments do, and was off by 0.38 eV on average (76% of their mean size, or 3.7 decades in a rate at 250 °C), and rev-vdW-DF2 by 0.30 eV (59%). A second check judged r²SCAN+rVV10's mean errors by pass marks that we fixed beforehand. Its measurements are mostly of small molecules, and its desorptions mostly of weakly bound ones, near 200 K. The 55 free-energy barriers to desorption from metals were 22% off, mostly too high, which passes, but is no better than guessing one value for all (rev-vdW-DF2 was 30% off, mostly too low, and misses). Without Au and Ag r²SCAN+rVV10's error is 32%, which would miss. The 31 on bare oxides and graphite were 18% off, which passes (rev-vdW-DF2 was 29% off, and misses). The 20 prefactors of desorption were 1.5 decades off, mostly too high, which only just passes, but is no better than guessing one value for all. The 16 free-energy barriers to a first reaction on metals were 26% off, mostly too low, which misses (rev-vdW-DF2 was 26% off, mostly too low, and misses). The 14 free-energy barriers to a layer's decomposition on metals were 51% off, mostly too high, which misses, and is no better than guessing one value for all (rev-vdW-DF2 was 50% off, and misses). The worst was four times too high, in a perfect layer that left its fragments no free site, and 3 more layers gave no value. The 10 chances that a precursor reacts at a collision were 4.2 decades off, too high in 8, which misses, and is no better than guessing one value for all (rev-vdW-DF2 was 4.0 decades off, too high in 8, and misses). About half of those references are our estimates from the dose that saturates a face, whereas the calculation is for its best site. The 12 chances that H₂ or CH₄ reacts at a collision with a metal were 1.6 decades off, too high in 12, which passes (rev-vdW-DF2 was 1.0 decades off, too high in 10, and passes). The 43 full layers' densities were 27% off, which misses. On metals the outcome was right for 42 of 43 molecules that react on heating, and 18 of 27 that leave whole, which misses. Another 5 of its slowest cases hadn't ended. No rate was checked for a precursor of Mo, Ru or Hf, on a native oxide, or for any precursor on a layer.", "In r²SCAN+rVV10, 39 bound states moved by 0.02 eV on average (1% of the binding), and by 0.2 eV at most. The tops of 34 fastest reactions moved by 0.11 eV (11% of the barrier): four were lower by 0.1 to 0.5 eV, and three were higher, the worst by 0.8 and 1.2 eV. Once a slower reaction's top fell by 0.5 eV, which made it the fastest. Both searches share their potentials and their rules for sites, so they can miss the same path.", "Outside the rates, energies are electronic ones, extrapolated to no smearing, with no zero-point, thermal or entropy terms and no spin–orbit coupling. They hold for this slab and coverage, and the slab's size wasn't varied for this case.", "The face is one ideal slab, without steps, defects or impurities other than any that its description names, and it carries one such molecule in each cell.", "These are calculated steps on ideal slabs, and no forecast of whether or where a film grows, even where the methods agree. A rule that we built on such steps called 22 of 50 published cases of selective deposition rightly (44%), where always saying “no selectivity” gets 25.", "The Al₂O₃ slab isn't in its lowest form. The values here count from the slab as it was prepared, unless they say otherwise."], "doubts": ["This is one patch of 1.1 nm² of one glass, whose sites differ from each other and from other patches'."], "binding": {"value": {"quantity": "adsorption energy, which is negative where it binds. With its sign turned it's the barrier to desorption, if none lies in the way of adsorption", "eV": {"r²SCAN+rVV10": -1.39, "HSE06-D3(BJ)": -1.2, "optB88-vdW": -1.42, "rev-vdW-DF2": -1.18, "ωB97M-V": -1.29}, "agreement": "The slab's 5 methods with dispersion agree on the sign, and span 0.24 eV, or 17% of r²SCAN+rVV10's value."}, "relaxed_poses_above_the_lowest_in_r²SCAN+rVV10_eV": "0.00 (it reacted), 0.02 (it reacted), 0.13, 0.13, 0.16 (it reacted), 0.17 (it reacted). These are the relaxations' own energies, before any search for a lower magnetic state.", "held_by": "1 bond between its O and the face's Al, 1 hydrogen bond between its H and the face's O and 1 hydrogen bond between its F and the face's H", "shortest_distances_Å": {"its O to the face's Al": 1.91, "its H to the face's O": 1.44, "its F to the face's H": 2.06}, "its_most_stretched_bond": "O–H, by 4%", "states": {"the surface alone": {"bonded_neighbours_Å": {"O71": "H102 0.98, Al89 1.85, Al88 1.87", "Al89": "O90 1.82, O81 1.85, O71 1.85, O56 1.88, O78 1.93"}, "bader_charges_e": {"O71": -1.51, "Al89": 2.59}, "gap_eV": {"r²SCAN+rVV10": 4.59, "HSE06-D3(BJ)": 5.68}, "band_edges_from_the_vacuum_eV": {"r²SCAN+rVV10": {"highest_filled": -6.72, "lowest_empty": -2.14}, "HSE06-D3(BJ)": {"highest_filled": -7.6, "lowest_empty": -1.92}}, "dipole_e_Å": -0.24}, "the free molecule": {"bonded_neighbours_Å": {"O112": "C113 1.23", "F118": "C117 1.34", "H126": "O116 1.01"}, "bader_charges_e": {"O112": -1.15, "F118": -0.67, "H126": 0.65}, "homo_lumo_gap_eV": {"r²SCAN+rVV10": 3.76, "HSE06-D3(BJ)": 4.67}}, "the bound molecule": {"bonded_neighbours_Å": {"O71": "H102 0.99, Al88 1.87, Al89 1.94", "Al89": "O90 1.84, O81 1.86, O112 1.91, O78 1.93, O71 1.94, O56 2.09", "O112": "C113 1.25, Al89 1.91", "F118": "C117 1.33", "H126": "O116 1.06"}, "bader_charges_e": {"O71": -1.48, "Al89": 2.61, "O112": -1.31, "F118": -0.67, "H126": 0.67, "sum over the atoms from the gas": -0.14}, "gap_eV": {"r²SCAN+rVV10": 2.85, "HSE06-D3(BJ)": 3.99}, "dipole_e_Å": -0.27}}, "vibrations": {"method": "r²SCAN+rVV10, harmonic, with imaginary wavenumbers written as negative", "moving_atoms": "C5H4F6O3", "zero_point_energy_less_the_reactants_eV": 0.01, "wavenumbers_per_cm": [3739, 3216, 3187, 2223, 1663, 1578, 1530, 1355, 1299, 1274, 1250, 1218, 1204, 1174, 1122, 1099, 1072, 1063, 1001, 933, 864, 834, 818, 771, 742, 708, 664, 593, 572, 528, 513, 510, 467, 458, 411, 395, 361, 355, 329, 308, 293, 249, 240, 213, 150, 117, 107, 100, 74, 69, 49, 48, 25, 22]}, "positions_Å": "O56 8.60 5.93 13.54; O71 8.97 6.80 15.97; O78 6.50 7.14 14.84; O81 6.03 4.68 14.87; Al88 9.97 7.01 14.40; Al89 7.57 5.62 15.33; O90 8.66 4.14 15.41; H102 8.68 7.68 16.33; O112 7.01 5.59 17.15; C113 7.04 4.73 18.07; C114 8.14 4.22 18.74; C115 9.47 4.62 18.58; O116 9.99 5.52 17.84; C117 10.48 4.12 19.62; F118 10.14 2.96 20.17; F119 10.51 5.04 20.61; F120 11.71 4.03 19.13; C121 5.66 4.16 18.46; F122 4.68 4.98 18.14; F123 5.47 3.00 17.77; F124 5.57 3.86 19.76; H125 7.97 3.46 19.49; H126 9.44 6.00 17.07"}, "reactions": [{"sort": "condensation of its O–H with the face's O–H group", "equation": "OH* + Hhfac → hfac* + H₂O (path 1 of 2)", "reacting_bonds": {"where_the_path's_search_began": "in place of an OH bonded to one Al", "bonds_to_form": ["H126–O106", "Al75–O116"], "bonds_to_break": ["O116–H126"], "bonds_free_to_break_or_stay": ["Al75–O106"]}, "outcome": "One saddle was found on the path. At the path's start a proton had already moved. Driven back in DFT, that met no clear barrier. The product has a lower form, which DFT relaxed from another start, and the way to it wasn't calculated.", "values": [{"quantity": "barrier, from the bound molecule to the highest saddle", "eV": {"r²SCAN+rVV10": 0.2, "HSE06-D3(BJ)": 0.18, "optB88-vdW": 0.22, "rev-vdW-DF2": 0.2, "ωB97M-V": 0.11}, "agreement": "The slab's 5 methods with dispersion span 0.11 eV, or 55% of r²SCAN+rVV10's value."}, {"quantity": "energy of the highest saddle, from the reactants apart", "eV": {"r²SCAN+rVV10": -1.19, "HSE06-D3(BJ)": -1.02, "optB88-vdW": -1.2, "rev-vdW-DF2": -0.98, "ωB97M-V": -1.18}, "agreement": "The slab's 5 methods with dispersion agree on the sign, and span 0.22 eV, or 18% of r²SCAN+rVV10's value."}, {"quantity": "largest rise to a saddle on the path itself", "definition": "The energy of the saddle less that of the path's start.", "eV": {"r²SCAN+rVV10": 0.27, "HSE06-D3(BJ)": 0.29, "optB88-vdW": 0.27, "rev-vdW-DF2": 0.28, "ωB97M-V": 0.2}, "agreement": "The slab's 5 methods with dispersion span 0.09 eV, or 33% of r²SCAN+rVV10's value."}, {"quantity": "reaction energy with all the products on the surface, from the reactants apart", "eV": {"r²SCAN+rVV10": -1.32, "HSE06-D3(BJ)": -1.13, "optB88-vdW": -1.29, "rev-vdW-DF2": -1.06, "ωB97M-V": -1.28}, "agreement": "The slab's 5 methods with dispersion agree on the sign, and span 0.26 eV, or 20% of r²SCAN+rVV10's value."}, {"quantity": "reaction energy with the by-product in the gas, from the reactants apart", "eV": {"r²SCAN+rVV10": -0.6, "HSE06-D3(BJ)": -0.57, "optB88-vdW": -0.63, "rev-vdW-DF2": -0.46, "ωB97M-V": -0.59}, "agreement": "The slab's 5 methods with dispersion agree on the sign, and span 0.17 eV, or 28% of r²SCAN+rVV10's value."}, {"quantity": "the same, with the product in its settled form", "eV": {"r²SCAN+rVV10": -0.92, "HSE06-D3(BJ)": -0.87, "optB88-vdW": -0.99, "rev-vdW-DF2": -0.71, "ωB97M-V": -0.99}, "agreement": "The slab's 5 methods with dispersion agree on the sign, and span 0.28 eV, or 30% of r²SCAN+rVV10's value."}, {"quantity": "desorption energy of the by-product, which includes the surface's relaxation afterwards, with no barrier searched for", "eV": {"r²SCAN+rVV10": 0.72, "HSE06-D3(BJ)": 0.56, "optB88-vdW": 0.66, "rev-vdW-DF2": 0.61, "ωB97M-V": 0.7}, "agreement": "The slab's 5 methods with dispersion agree on the sign, and span 0.16 eV, or 22% of r²SCAN+rVV10's value."}], "states": [{"state": "the path's start", "is": "a minimum", "energy_eV": -1.46, "lengths_Å": {"H126–O106": 1.03, "Al75–O116": 3.18, "O116–H126": 1.47, "Al75–O106": 1.87}, "bonded_neighbours_Å": {"Al75": "O90 1.76, O77 1.82, O100 1.86, O106 1.87, O79 2.01", "O106": "H107 0.97, H126 1.03, Al75 1.87", "O116": "C115 1.24", "H126": "O106 1.03"}, "bader_charges_e": {"Al75": 2.59, "O106": -1.33, "O116": -1.2, "H126": 0.67, "sum over the atoms from the gas": -0.2}, "gap_eV": {"r²SCAN+rVV10": 3.1, "HSE06-D3(BJ)": 4.23}, "dipole_e_Å": -0.19, "other_bonds_since_the_reactants": "Al89–O112 formed, and O56–Al89 parted"}, {"state": "the saddle", "is": "a saddle", "energy_eV": -1.19, "lengths_Å": {"H126–O106": 0.97, "Al75–O116": 2.38, "O116–H126": 2.13, "Al75–O106": 1.92}, "angles_deg": {"O116–H126–O106": 107, "Al75–O106–H126": 114, "H126–O116–Al75": 66, "O106–Al75–O116": 73}, "imaginary_wavenumber_per_cm": 94, "bonded_neighbours_Å": {"Al75": "O90 1.74, O100 1.84, O77 1.85, O106 1.92, O79 2.33, O116 2.38", "O106": "H126 0.97, H107 0.98, Al75 1.92", "O116": "C115 1.24, Al75 2.38", "H126": "O106 0.97"}, "bader_charges_e": {"Al75": 2.6, "O106": -1.32, "O116": -1.24, "H126": 0.65}, "gap_eV": {"r²SCAN+rVV10": 2.92}, "dipole_e_Å": 0.0, "other_bonds_since_the_reactants": "Al89–O112 formed"}, {"state": "the path's end", "is": "a minimum", "energy_eV": -1.32, "lengths_Å": {"H126–O106": 0.96, "Al75–O116": 1.91, "O116–H126": 2.35, "Al75–O106": 1.98}, "bonded_neighbours_Å": {"Al75": "O90 1.75, O100 1.87, O77 1.88, O116 1.91, O106 1.98", "O106": "H126 0.96, H107 0.99, Al75 1.98", "O116": "C115 1.25, Al75 1.91", "H126": "O106 0.96"}, "bader_charges_e": {"Al75": 2.61, "O106": -1.31, "O116": -1.32, "H126": 0.63}, "gap_eV": {"r²SCAN+rVV10": 2.44, "HSE06-D3(BJ)": 3.61}, "dipole_e_Å": 0.16, "other_bonds_since_the_reactants": "Al89–O112 formed, and Al75–O79 parted"}, {"state": "the surface after the step", "is": "a minimum", "lengths_Å": {"Al75–O116": 1.81}, "bonded_neighbours_Å": {"Al75": "O90 1.74, O116 1.81, O77 1.82, O100 1.86, O79 2.09", "O116": "C115 1.26, Al75 1.81"}, "bader_charges_e": {"Al75": 2.6, "O116": -1.34}, "gap_eV": {"r²SCAN+rVV10": 2.67, "HSE06-D3(BJ)": 3.85}, "band_edges_from_the_vacuum_eV": {"r²SCAN+rVV10": {"highest_filled": -6.7, "lowest_empty": -4.03}, "HSE06-D3(BJ)": {"highest_filled": -7.54, "lowest_empty": -3.7}}, "dipole_e_Å": -0.22, "other_bonds_since_the_reactants": "Al89–O112 formed"}, {"state": "the leaving gas", "is": "a molecule of H₂O", "lengths_Å": {"H126–O106": 0.96}, "bonded_neighbours_Å": {"O106": "H126 0.96, H107 0.96", "H126": "O106 0.96"}, "bader_charges_e": {"O106": -1.14, "H126": 0.57}, "homo_lumo_gap_eV": {"r²SCAN+rVV10": 7.22, "HSE06-D3(BJ)": 7.97}}, {"state": "the settled product", "bonded_neighbours_Å": {"Al75": "O90 1.78, O116 1.80, O77 1.85, O100 1.89, O79 1.92", "O116": "C115 1.27, Al75 1.80"}, "bader_charges_e": {"Al75": 2.6, "O116": -1.36}, "gap_eV": {"r²SCAN+rVV10": 3.09, "HSE06-D3(BJ)": 4.3}, "dipole_e_Å": -0.3}], "vibrations_at_its_top": {"method": "r²SCAN+rVV10, harmonic, with imaginary wavenumbers written as negative", "moving_atoms": "C5H5AlF6O6", "zero_point_energy_less_the_reactants_eV": 0.08, "wavenumbers_per_cm": [3769, 3691, 3458, 3234, 2672, 1705, 1644, 1588, 1553, 1336, 1322, 1254, 1202, 1177, 1167, 1129, 1125, 1113, 1068, 960, 837, 823, 805, 801, 780, 771, 741, 735, 734, 680, 654, 646, 594, 591, 567, 529, 520, 518, 506, 497, 482, 465, 439, 434, 386, 369, 345, 332, 313, 303, 291, 281, 270, 258, 226, 215, 206, 193, 150, 133, 93, 89, 70, 54, 43, 32, 28, 18, -46]}, "positions_Å": {"the saddle": "Al75 9.17 2.52 15.89; O77 9.51 0.96 14.97; O79 10.66 2.94 14.15; Al89 7.59 5.61 15.45; O90 8.69 4.11 15.37; O100 7.81 1.44 16.50; O106 10.86 2.64 16.79; H107 11.62 3.04 16.32; O112 6.92 5.53 17.19; C113 7.04 5.81 18.41; C114 7.88 5.23 19.35; C115 8.71 4.13 19.07; O116 8.75 3.41 18.06; C117 9.70 3.71 20.18; F118 9.86 4.59 21.16; F119 10.92 3.50 19.61; F120 9.33 2.54 20.73; C121 6.09 6.93 18.86; F122 6.18 7.22 20.17; F123 6.36 8.06 18.18; F124 4.82 6.59 18.60; H125 7.90 5.65 20.34; H126 10.80 3.01 17.69", "the surface after the step": "Al75 9.05 2.51 15.67; O77 9.48 0.89 14.97; O79 10.64 2.92 14.37; Al89 7.60 5.61 15.39; O90 8.66 4.16 15.28; O100 7.58 1.52 16.25; O112 7.25 5.25 17.25; C113 7.92 5.27 18.31; C114 9.15 4.68 18.68; C115 9.98 3.69 18.18; O116 9.84 2.82 17.27; C117 11.34 3.50 18.89; F118 11.55 4.36 19.90; F119 12.31 3.68 17.99; F120 11.44 2.26 19.37; C121 7.27 6.19 19.37; F122 7.82 6.12 20.59; F123 7.38 7.47 18.95; F124 5.97 5.91 19.49; H125 9.52 5.09 19.61"}}, {"sort": "scission of its O–H bond", "equation": "Hhfac → hfac* + H*, by O–H scission", "reacting_bonds": {"where_the_path's_search_began": "with the molecule's H brought to an O atom bonded to two Al, and its O to an Al atom bonded to four O, across the bond between those", "bonds_to_form": ["H126–O69", "O112–Al80"], "bonds_to_break": ["O116–H126"], "bonds_free_to_break_or_stay": ["O69–Al80"]}, "outcome": "No barrier was found along this path. DFT followed it downhill to the reacted state. It starts 0.33 eV below the reactants apart, with the gas's nearest atom 2.5 Å from one of the surface's. That took a rough scan of the bonds' lengths out of a shallow minimum, which rose by no more than 0.01 eV.", "values": [{"quantity": "reaction energy with all the products on the surface, from the reactants apart", "eV": {"r²SCAN+rVV10": -1.04, "HSE06-D3(BJ)": -0.83, "optB88-vdW": -1.02, "rev-vdW-DF2": -0.71, "ωB97M-V": -1.06}, "agreement": "The slab's 5 methods with dispersion agree on the sign, and span 0.35 eV, or 34% of r²SCAN+rVV10's value."}], "states": [{"state": "the path's end", "is": "a minimum", "energy_eV": -1.04, "lengths_Å": {"H126–O69": 1.02, "O112–Al80": 2.03, "O116–H126": 1.52, "O69–Al80": 1.83}, "bonded_neighbours_Å": {"O69": "H126 1.02, Al68 1.80, Al80 1.83", "Al80": "O61 1.75, O69 1.83, O76 1.83, O46 1.91, O112 2.03", "O112": "C113 1.25, Al80 2.03", "O116": "C115 1.24", "H126": "O69 1.02"}, "bader_charges_e": {"O69": -1.56, "Al80": 2.6, "O112": -1.3, "O116": -1.2, "H126": 0.67, "sum over the atoms from the gas": -0.25}, "gap_eV": {"r²SCAN+rVV10": 3.33}, "dipole_e_Å": -0.47}]}, {"sort": "condensation of its O–H with the face's O–H group", "equation": "OH* + Hhfac → hfac* + H₂O (path 2 of 2)", "reacting_bonds": {"where_the_path's_search_began": "at an Al atom bonded to five O, beside an OH bonded to one Al, with the acid's other O binding", "bonds_to_form": ["H126–O103", "Al89–O112"], "bonds_to_break": ["O116–H126"], "bonds_free_to_break_or_stay": ["Al84–O103"]}, "outcome": "No barrier was found along this path. DFT followed it downhill to the reacted state. It starts 0.08 eV above the reactants apart, with the gas's nearest atom 2.3 Å from one of the surface's.", "values": [{"quantity": "reaction energy with all the products on the surface, from the reactants apart", "eV": {"r²SCAN+rVV10": -1.49, "HSE06-D3(BJ)": -1.32, "optB88-vdW": -1.43, "rev-vdW-DF2": -1.14, "ωB97M-V": -1.48}, "agreement": "The slab's 5 methods with dispersion agree on the sign, and span 0.35 eV, or 23% of r²SCAN+rVV10's value."}, {"quantity": "reaction energy with the by-product in the gas, from the reactants apart", "eV": {"r²SCAN+rVV10": -0.09, "HSE06-D3(BJ)": -0.06, "optB88-vdW": -0.07, "rev-vdW-DF2": 0.16, "ωB97M-V": -0.15}, "agreement": "The slab's 5 methods with dispersion disagree on the sign, and span 0.31 eV, about a value near zero."}, {"quantity": "desorption energy of the by-product, which includes the surface's relaxation afterwards, with no barrier searched for", "eV": {"r²SCAN+rVV10": 1.39, "HSE06-D3(BJ)": 1.26, "optB88-vdW": 1.35, "rev-vdW-DF2": 1.3, "ωB97M-V": 1.33}, "agreement": "The slab's 5 methods with dispersion agree on the sign, and span 0.13 eV, or 9% of r²SCAN+rVV10's value."}], "states": [{"state": "the path's end", "is": "a minimum", "energy_eV": -1.49, "lengths_Å": {"H126–O103": 1.0, "Al89–O112": 1.87, "O116–H126": 1.56, "Al84–O103": 1.87}, "bonded_neighbours_Å": {"Al84": "O77 1.74, O87 1.81, O103 1.87, O100 1.91, O70 2.02", "Al89": "O90 1.82, O112 1.87, O71 1.88, O81 1.89, O78 1.96, O56 2.23", "O103": "H104 0.99, H126 1.00, Al84 1.87", "O112": "C113 1.26, Al89 1.87", "O116": "C115 1.24", "H126": "O103 1.00"}, "bader_charges_e": {"Al84": 2.6, "Al89": 2.61, "O103": -1.38, "O112": -1.32, "O116": -1.21, "H126": 0.67}, "gap_eV": {"r²SCAN+rVV10": 3.06, "HSE06-D3(BJ)": 4.22}, "dipole_e_Å": -0.16, "other_bonds_since_the_reactants": "O70–Al84 formed, and O70–Al88 parted"}, {"state": "the surface after the step", "is": "a minimum", "lengths_Å": {"Al89–O112": 1.83}, "bonded_neighbours_Å": {"Al84": "O77 1.76, O87 1.81, O100 1.90, O74 1.94, O70 1.96", "Al89": "O90 1.83, O112 1.83, O71 1.87, O81 1.90, O78 1.96, O56 2.31", "O112": "C113 1.27, Al89 1.83", "O116": "C115 1.23"}, "bader_charges_e": {"Al84": 2.59, "Al89": 2.61, "O112": -1.34, "O116": -1.19}, "gap_eV": {"r²SCAN+rVV10": 3.35, "HSE06-D3(BJ)": 4.25}, "band_edges_from_the_vacuum_eV": {"r²SCAN+rVV10": {"highest_filled": -7.08, "lowest_empty": -3.73}, "HSE06-D3(BJ)": {"highest_filled": -7.6, "lowest_empty": -3.36}}, "dipole_e_Å": -0.68, "other_bonds_since_the_reactants": "O70–Al84 and O74–Al84 formed, and O56–Al89, O70–Al88 and O74–Al83 parted"}]}], "rates": {"about": "Rates are by transition-state theory, from each named method's energies on r²SCAN+rVV10's structures, with a value for each temperature. The spread is the range of the methods' logarithms. rev-vdW-DF2 and optB88-vdW are close kin, so their agreement shows little. Gases are ideal, with their translation, rigid rotation, symmetry number and spin. Calculated vibrations are r²SCAN+rVV10's harmonic ones, of the whole molecule and of the surface's light atoms that it engages. A small imaginary one counts as real, and any under 50 cm⁻¹ is raised to that. Estimated vibrations come from a rule of ours, which turns a gas's rigid motions into soft vibrations and is fitted to calculated ones, so their prefactors are only typical ones. On 919 calculated states, most of them outside that fit, it misses the free energy's thermal part by 12% on average (about 13-fold in a rate at 280 °C), and by far more with bulky ligands, so it's shifted to match a like calculated state where there is one. Every site is taken to cover 0.2 nm², to match the calculated one, to ignore its neighbours and to trap each molecule that strikes it while it's empty. Desorption follows from that by detailed balance. “At once” marks a constant over kT/h, about 10¹³ s⁻¹, where this theory fails and no spread is given. A reaction's rate is how fast an unreacted site is converted for good, if that were its only reaction. A product can fall back until its by-product leaves, or until a further step uses it up, which is assumed to take a second. Only the time that a site spends unreacted is counted, so a rate can exceed that step's. A reaction with no barrier, whose product lies below the bound molecule, is taken straight from the gas, with no wait as that molecule, so its rate is an upper limit. The rate includes the wait for a molecule, so it can't exceed the collisions, and methods that all reach that limit may still differ on the barrier. Tunnelling, other conformers and a weakly bound molecule's free gliding are left out, so the spread isn't the whole error. These are single steps on an ideal face, and not rates of growth.", "celsius": [150, 250, 350, 450], "gas_pressure_Pa": 10, "log10_collisions_with_a_site_per_second": [4.2, 4.2, 4.2, 4.1], "the_whole_molecule": {"vibrations": "calculated", "entropy_of_adsorption_J_per_mol_K_at_250_C_and_1_bar": -212, "desorption": {"log10_prefactor_per_second_at_250_C": 19.0, "arrhenius_activation_energy_eV_at_250_C": {"r²SCAN+rVV10": 1.33, "rev-vdW-DF2": 1.11, "optB88-vdW": 1.35, "HSE06-D3(BJ)": 1.13, "ωB97M-V": 1.22}, "log10_rate_constant_per_second": {"r²SCAN+rVV10": [3.2, 6.3, 8.3, 9.7], "rev-vdW-DF2": [5.7, 8.3, 10.0, 11.2], "optB88-vdW": [2.9, 6.0, 8.1, 9.6], "HSE06-D3(BJ)": [5.5, 8.1, 9.9, 11.1], "ωB97M-V": [4.5, 7.3, 9.2, 10.5], "spread": [2.8, 2.3, 1.9, 1.6]}}, "log10_share_of_sites_taken_if_it_did_not_react": {"r²SCAN+rVV10": [0.0, -2.1, -4.1, -5.6], "rev-vdW-DF2": [-1.5, -4.1, -5.8, -7.1], "optB88-vdW": [0.0, -1.8, -3.9, -5.4], "HSE06-D3(BJ)": [-1.3, -3.9, -5.7, -7.0], "ωB97M-V": [-0.4, -3.1, -5.0, -6.4], "spread": [1.5, 2.3, 1.9, 1.7]}}, "reactions": [{"equation": "OH* + Hhfac → hfac* + H₂O (path 1 of 2)", "vibrations": "calculated", "over_its_transition_state_from_the_bound_molecule": {"log10_prefactor_per_second_at_250_C": 12.7, "arrhenius_activation_energy_eV_at_250_C": {"r²SCAN+rVV10": 0.29, "rev-vdW-DF2": 0.29, "optB88-vdW": 0.31, "HSE06-D3(BJ)": 0.27, "ωB97M-V": 0.2}, "log10_rate_constant_per_second": {"r²SCAN+rVV10": [9.2, 9.9, 10.3, 10.6], "rev-vdW-DF2": [9.2, 9.9, 10.3, 10.7], "optB88-vdW": [9.0, 9.7, 10.2, 10.5], "HSE06-D3(BJ)": [9.4, 10.0, 10.5, 10.8], "ωB97M-V": [10.3, 10.8, 11.1, 11.3], "spread": [1.3, 1.1, 0.9, 0.8]}}, "log10_reverse_rate_constant_per_second": {"r²SCAN+rVV10": [10.7, 11.0, 11.3, 11.4], "rev-vdW-DF2": [11.2, 11.5, 11.6, 11.8], "optB88-vdW": [11.1, 11.4, 11.6, 11.7], "HSE06-D3(BJ)": [10.9, 11.2, 11.4, 11.6], "ωB97M-V": [11.0, 11.3, 11.5, 11.6], "spread": [0.5, 0.5, 0.3, 0.4]}, "desorption_of_its_by_product": {"log10_prefactor_per_second_at_250_C": 16.3, "arrhenius_activation_energy_eV_at_250_C": {"r²SCAN+rVV10": 0.61, "rev-vdW-DF2": 0.5, "optB88-vdW": 0.56, "HSE06-D3(BJ)": 0.45, "ωB97M-V": 0.59}, "log10_rate_constant_per_second": {"r²SCAN+rVV10": [9.0, 10.4, 11.3, 12.0], "rev-vdW-DF2": [10.3, 11.5, 12.2, 12.8], "optB88-vdW": [9.7, 11.0, 11.8, 12.4], "HSE06-D3(BJ)": [10.9, 11.9, 12.6, 13.1], "ωB97M-V": [9.3, 10.6, 11.5, 12.2], "spread": [1.9, 1.5, 1.3, 1.1]}}, "log10_chance_that_a_colliding_molecule_reacts_before_it_leaves": {"r²SCAN+rVV10": [0.0, 0.0, 0.0], "rev-vdW-DF2": [0.0, 0.0, -0.2, -0.7], "optB88-vdW": [0.0, 0.0, 0.0], "HSE06-D3(BJ)": [0.0, 0.0, -0.5], "ωB97M-V": [0.0, 0.0, 0.0]}, "log10_rate_per_site_per_second_if_it_were_the_only_reaction": {"rev-vdW-DF2": [4.0, 3.4], "HSE06-D3(BJ)": [3.6]}}, {"equation": "Hhfac → hfac* + H*, by O–H scission", "note": "No barrier was found on the path to its product. By r²SCAN+rVV10 at 150 °C its product mostly falls back, so its rate rests on the assumed further step, and would be higher if that is quicker.", "vibrations": "calculated and estimated", "log10_rate_per_site_per_second_if_it_were_the_only_reaction": {"r²SCAN+rVV10": [-5.2, -6.3, -7.7, -8.8], "rev-vdW-DF2": [-8.1, -9.5, -10.4, -11.1], "optB88-vdW": [-5.7, -6.5, -7.9, -8.9], "HSE06-D3(BJ)": [-6.7, -8.4, -9.5, -10.3], "ωB97M-V": [-6.1, -7.6, -8.7]}}, {"equation": "OH* + Hhfac → hfac* + H₂O (path 2 of 2)", "note": "No barrier was found on the path to its product.", "vibrations": "calculated and estimated", "log10_rate_per_site_per_second_if_it_were_the_only_reaction": {"r²SCAN+rVV10": [2.5, 2.2], "rev-vdW-DF2": [-0.6, -0.2, 0.3], "optB88-vdW": [2.3, 1.9], "HSE06-D3(BJ)": [1.9, 1.8], "ωB97M-V": [3.1, 2.8, 2.6, 2.4]}}]}, "run_times": ["placing of the adsorbate's starts, by geometry alone: 4 s on 4 vCPUs (AMD EPYC).", "relaxations with a learned potential, and not DFT, 2 runs (126 atoms): 3 to 52 s each on one shared H100.", "anneals by molecular dynamics, and relaxations with a learned potential, and not DFT, 4 runs (123 to 126 atoms): 15 to 54 s each on one shared H100.", "search for poses with the learned potential PET-MAD-S 1.6.0 and D3 (126 atoms): 2,644 s on 16 vCPUs (AMD EPYC).", "r²SCAN+rVV10 relaxation, with the learned potential PET-MAD choosing the steps, 16 runs (111 to 126 atoms): 37 to 166 s each on 16 vCPUs (AMD EPYC, Intel Xeon).", "r²SCAN+rVV10 single point, with a search for lower electronic states, 18 runs (111 to 126 atoms): 49 to 118 s each on 16 vCPUs (AMD EPYC, Intel Xeon).", "r²SCAN+rVV10 relaxation of a molecule in the DFT code, with the learned potential PET-MAD choosing the steps, 3 runs (3 to 15 atoms): 23 to 28 s each on 8 vCPUs (AMD EPYC).", "r²SCAN+rVV10 single point of a molecule in the DFT code, with a search for lower electronic states, 3 runs (3 to 15 atoms): 21 to 30 s each on 8 vCPUs (AMD EPYC).", "search for the step's paths with the learned potential PET-MAD and D3(BJ), 2 runs (126 atoms): 5,517 to 6,192 s each on 16 vCPUs (AMD EPYC).", "first guesses at the step's saddles with the learned potential PET-MAD and D3(BJ), 2 runs (126 atoms): 533 to 654 s each on 16 vCPUs (AMD EPYC).", "searches for saddles and their ends with a learned potential, and not DFT, 6 runs (126 atoms): 11 to 410 s each on one shared H100.", "turning groups about their bonds, with no energies, 2 runs: 3 s each on 4 vCPUs (AMD EPYC).", "checks of the proposed structures with the learned potential PET-MAD and D3(BJ), 2 runs (126 atoms): 666 to 767 s each on 8 vCPUs (AMD EPYC).", "r²SCAN+rVV10 search for saddles and their ends in the DFT code, with the learned potential PET-MAD choosing the steps, 4 runs (126 atoms): 282 to 986 s each on 16 vCPUs (AMD EPYC).", "rev-vdW-DF2 single point of a molecule in the DFT code, with a search for lower electronic states, 3 runs (3 to 15 atoms): 16 to 26 s each on 8 vCPUs (AMD EPYC).", "optB88-vdW single point of a molecule in the DFT code, with a search for lower electronic states, 3 runs (3 to 15 atoms): 19 to 75 s each on 8 vCPUs (AMD EPYC, Intel Xeon).", "HSE06-D3(BJ) single point of a molecule in the DFT code, with a search for lower electronic states (15 atoms): 12 s on one H200.", "ωB97M-V single point of a molecule in the DFT code, with a search for lower electronic states (15 atoms): 20 s on one H100.", "rev-vdW-DF2 single point, with a search for lower electronic states, 5 runs (111 to 126 atoms): 50 to 61 s each on 16 vCPUs (AMD EPYC, Intel Xeon).", "optB88-vdW single point, with a search for lower electronic states, 5 runs (111 to 126 atoms): 36 to 64 s each on 16 vCPUs (AMD EPYC).", "HSE06-D3(BJ) single point, with a search for lower electronic states, 4 runs (111 to 126 atoms): 11 to 19 s each on one H200.", "ωB97M-V single point, with a search for lower electronic states, 3 runs (111 to 126 atoms): 22 to 33 s each on one H200.", "ωB97M-V single point, with a search for lower electronic states (126 atoms): 38 s on one H100.", "HSE06-D3(BJ) single point of a molecule in the DFT code, with a search for lower electronic states, 2 runs (3 atoms): 17 to 22 s each on 8 vCPUs (AMD EPYC).", "ωB97M-V single point of a molecule in the DFT code, with a search for lower electronic states, 2 runs (3 atoms): 49 to 51 s each on 8 vCPUs (AMD EPYC).", "rev-vdW-DF2 single points on 2 structures in the DFT code, with a search for lower electronic states (126 atoms): 140 s on 16 vCPUs (AMD EPYC).", "optB88-vdW single points on 2 structures in the DFT code, with a search for lower electronic states (126 atoms): 128 s on 16 vCPUs (AMD EPYC).", "HSE06-D3(BJ) single points on 2 structures in the DFT code, with a search for lower electronic states (126 atoms): 28 s on one H200.", "ωB97M-V single points on 2 structures in the DFT code, with a search for lower electronic states (126 atoms): 75 s on one H200.", "rev-vdW-DF2 single points on 4 structures in the DFT code, with a search for lower electronic states (126 atoms): 240 s on 16 vCPUs (AMD EPYC).", "optB88-vdW single points on 4 structures in the DFT code, with a search for lower electronic states (126 atoms): 239 s on 16 vCPUs (AMD EPYC).", "HSE06-D3(BJ) single points on 4 structures in the DFT code, with a search for lower electronic states (126 atoms): 49 s on one H200.", "ωB97M-V single points on 4 structures in the DFT code, with a search for lower electronic states (126 atoms): 104 s on one H200.", "r²SCAN+rVV10 force constants by finite differences in the DFT code, 11 runs (111 to 126 atoms): 134 to 971 s each on 16 vCPUs (AMD EPYC).", "r²SCAN+rVV10 force constants by finite differences in the DFT code, 2 runs (3 to 15 atoms): 62 to 418 s each on 8 vCPUs (AMD EPYC).", "HSE06-D3(BJ) single point, with a search for lower electronic states (123 atoms): 633 s on 16 vCPUs (AMD EPYC).", "ωB97M-V single point, with a search for lower electronic states (123 atoms): 995 s on 16 vCPUs (AMD EPYC)."]}